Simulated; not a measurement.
{"formula": "Ni3V2O8", "space_group": "Cmce", "property": "core-level shift in X-ray photoemission", "of": {"line": "Ni 2p", "reference": "NiAl, in space group 221"}, "method": {"name": "r²SCAN without a U or spin–orbit coupling, with a core electron taken out of one atom in a supercell of 104 atoms, and the valence electrons relaxed (ΔSCF). Our own script subtracts the reference crystal's result", "program": "VASP 6.6.1, with our DFT code and pydefect 0.10.1 for a charged supercell's images", "known_error": "Our only tests on magnets were ten lines of Fe, Co, Ni, NiO, Co₃Sn₂S₂, CuBi₂O₄ and VN (to which r²SCAN gives moments), of which divalent Cu's lay 1.5 eV below the measured one, and the others from 0.7 below to 0.4 above, while in ionic oxides without moments most lines were about 1 eV too high."}, "notes": ["The hole leaves the supercell charged. The screening part includes a correction of +0.38 eV for its periodic images, with the electrons' permittivity of 5.1 to 5.2 that our DFT code gives in PBEsol+U.", "Counted from the valence band's top, as the known error's measurements of such crystals are too, a shift tells as much of that top as of the atom's charge. Counted from the Fermi level, as most spectra are, the line would lie higher by up to that top's real distance from the conduction band. The top is r²SCAN's, whose error differs between kinds of state, so a small shift between two crystals with unlike tops may be the functional's.", "A positive shift is a higher binding energy than the reference's. The initial-state part is from the level's depth in the ground state, and the screening part is positive where the hole is screened less well than in the reference. Satellites, vibrations and surfaces are left out.", "The level's depth is from the crystal's own cell, and the screening part from two runs of the supercell with the same settings, with the hole and without. There the hole's atom is a species of its own, and the others may have softer PAW files.", "The reference was calculated at its measured structure.", "The remaining notes are on the crystal's structure and ground state.", "In our tests on oxides of divalent Mn or Ni, the gap in r²SCAN with a U was mostly too narrow, by up to 1.8 eV.", "r²SCAN+U can choose the wrong magnetic order, or give one to a crystal that really has none."], "caution": "Some of these results are doubtful; see the notes after them.", "values": {"binding_energy_shift_eV": null, "counted_from": "the valence band's top", "reference_counted_from": "the Fermi level"}, "structure": {"cell": {"a": 5.92, "b": 11.402, "c": 8.238}, "sites": [["Ni", "4a", 0, 0, 0], ["Ni", "8e", 0.25, 0.1304, 0.25], ["V", "8f", 0, 0.124, 0.6188], ["O", "8f", 0, -0.0004, 0.2459], ["O", "8f", 0, 0.2489, 0.2298], ["O", "16g", 0.2338, 0.1187, 0.4992]], "relaxed_in": "r²SCAN+U (U = 2.4 eV on Ni and 1 eV on V)", "starting_structure": "a measured one from the Crystallography Open Database"}, "ground_state": {"method": "r²SCAN+U", "program": "our DFT code", "energy_above_hull_meV_per_atom": 0, "magnetic_order": "ferrimagnetic", "kind_of_order_is_decided_in_this_method": false}, "notes_on_the_results": {"notes": ["Without any hole, VASP's electrons ended with other moments or a much narrower gap, and so not in the crystal's own state. These numbers are that other state's, and aren't counted as this crystal's values.", "These are the figures that aren't counted. Ni1: 853.03 eV, which is 0.23 higher than in NiAl: −0.61 from the level's depth in the ground state, and +0.84 from the screening of the hole. Ni2: 853.61 eV, which is 0.81 higher than in NiAl: −0.70 from the level's depth in the ground state, and +1.51 from the screening of the hole. Their mean over the atoms is 853.42 eV, which is 0.62 higher than in NiAl: −0.67 from the level's depth in the ground state, and +1.29 from the screening of the hole.", "The spins were started in the crystal's ferrimagnetic order, but without its U. The reference, NiAl, is calculated with no moments allowed, so any shift includes what the moments themselves do. The calculated moment on Ni, if it is real, would split the line into a multiplet. That is left out, since the level is averaged over both spins, so a spectrum's tallest peak may lie elsewhere. The hole changes its atom's valence moment from 1.6 to 0.1 μB at Ni2. A real line then has satellites, and this is the energy of its best screened part.", "In r²SCAN, whose gaps are usually too narrow, the hole at Ni1 and Ni2 pulls an empty level down to the valence band, and 0.2 electrons fall into it. That makes the energy less sure than usual. If a real hole does so too, its line has satellites, and this is the energy of its best screened part.", "The remaining notes are on the crystal's structure and ground state.", "The magnetic order is undecided, since the lowest states are too close to rank with confidence.", "The gap depends on the order: in r²SCAN+U and on the same k-points, another state, with opposed spins and no net moment, has a gap that is 0.07 eV wider."]}, "run_times": {"this_property": ["Our DFT code, PBEsol+U DFPT permittivity and Born charges with their ground state (26 atoms, 72 k-points, 288-point k-mesh for the field's response in a reduced basis, spin-polarised): 6.8 min on 32 vCPUs (AMD EPYC).", "pydefect, image-charge correction: 2 s on 4 vCPUs (AMD EPYC).", "Its runs, timed or not, include those on its reference."]}}